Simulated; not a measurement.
{"what": "The passage of one N atom through graphene with a six-atom hole (one ring).", "series": ["Non-metal atoms through graphene with a six-atom hole (one ring) (the atom changes)", "N atoms through openings in graphene (the opening changes)", "N atoms through sheets with a six-atom hole (one ring) (the sheet changes)"], "method": "Plane-wave PAW DFT in VASP 6.6.1, with Gaussian smearing of 0.05 eV, and a correction of the energy for the cell's dipole. Structures, and every value that names no other method, are from r²SCAN+rVV10 on a shifted 2×2 k-mesh, at its own lattice constant. Structures, paths and vibrations are on quicker settings (450 eV, coarser grids and softer datasets), and the values under energies are single points at 500 eV. At each minimum and top the next lower total moment was tried too. So was the next higher, if the free guest and the empty sheet have that much, if moments were opposed, or if the gap for turning a spin was under 1.2 eV. Where a low-lying state had two or more unpaired electrons on separate atoms, one start with those opposed was tried as well. The values of HSE06+D3(BJ), rev-vdW-DF2, RPBE+D3(0) are single points at those structures, from r²SCAN+rVV10's lowest spin state and any of another total within 0.4 eV, and not their own minima or saddles. D3 is added by the library dftd3, with no three-body term. Each value under energies includes the change that r²SCAN+rVV10 gave on a shifted 4×4 k-mesh. The periodic cell is neutral, with one guest, and the sheet free-standing, with no substrate or field. Spin is collinear, with no spin–orbit coupling. Energies are static, with no zero-point or thermal terms, except where they say so.", "search": "The learned potential PET-MAD-S 1.6 proposed the structures: it dropped the atom on up to ten spots of each face (or of one, where they're alike) and put it at 16 random places in the sheet, all within 3.4 Å of the defect's middle. The minima and tops given here were then relaxed in r²SCAN+rVV10, with every atom free and the cell fixed, by our own optimiser. A hop's images were roughly relaxed across it, each with a spring to its proposed place, and its saddle was then converged with no spring. A saddle's order was tested only in the guest's own vibrations. The atom was also dropped into the widest channel in r²SCAN+rVV10 itself, and straight over the potential's best landing if that lay within the sheet and no other drop had reached it. The path is the lowest over all those hops, which may be joined through copies by symmetry. Hops that looked far lower than the highest weren't climbed. No path was tried on which the atom stays behind in place of one of the sheet's, or carries one away, so a lower route may exist.", "lab_check": "This kind missed its only measured barrier: r²SCAN+rVV10 gives 4.2 eV for H through flat graphene, four times the 1.0 eV that one lab infers for it (Sun et al., arXiv:1912.09220), perhaps of another process. H's binding to graphene is within 3% of a value inferred from its lifetime on graphite, and Si's bond in graphene's vacancy within 4% of its imaged length. Six of seven observed sites or moments are right. The exception is H on h-BN, which is seen on B in a thin film, and here rests unbonded. Nothing is checked for the chalcogenides, or for a barrier at a defect.", "known_errors": "The search can miss a lower path or minimum. Two random cases that were searched again, harder and from another seed, gave the same within 1 meV, which is too few to say how often. The cell's size is still untested for atoms. The other functionals are at the main one's lattice constant, so part of their spread is strain. In graphene and h-BN, RPBE gains about 0.8 eV for each Å by which the sheet's bonds lengthen in all, which can be most of a low barrier, and rev-vdW-DF2 a third of that. ", "definitions": "A minimum counts if the guest has pulled none of the sheet's atoms from its place and lies within 4.2 Å of the defect's axis, or else only where no other was found. A landing is the lowest such one that an atom dropped from that side relaxed into, which can lie within the sheet, or any lower one on the paths at over 0.5 Å from the middle on that side, if the way from there has the same top. A barrier is the path's top over that landing, so it leaves out the energy to get away again afterwards. The binding energy is the free atom's and the empty sheet's, less that of the deepest minimum that counts, which needn't lie on the path. A height is over the sheet's middle plane, as that lies about the atom. ", "empty_sheet": {"cell": "C66", "lattice_constant_A": 2.456, "faces_are_alike": true, "widest_straight_channel_radius_to_the_nuclei_A": 2.92, "buckling_A": 0.0, "cell_moment_muB": 0, "largest_opposed_moments_in_the_atoms'_spheres_muB": {"r²SCAN+rVV10": [0.58, -0.58], "HSE06+D3(BJ)": [0.58, -0.58], "rev-vdW-DF2": [0.51, -0.51], "RPBE+D3(0)": [0.52, -0.52]}, "about": "It was relaxed from the lowest form that an earlier search, in our DFT code, had found from starts near the plain cut. One whose atoms have hopped to other sites could be lower.", "largest_move_as_the_opening_relaxed_A": 0.09}, "free_atom_moment_muB": {"r²SCAN+rVV10": 3.0, "HSE06+D3(BJ)": 3.0, "rev-vdW-DF2": 3.0, "RPBE+D3(0)": 3.0}, "outcome": "From above the atom relaxes as far as it does from below, so no barrier was found on the way in. What holds it back is the depth of its minimum. In r²SCAN+rVV10 the opening holds the atom 6.2 eV more tightly than the perfect sheet's face does, so getting away costs more than passing.", "energies": {"barrier_from_above_eV": {"r²SCAN+rVV10": 0.0}, "binding_energy_eV": {"r²SCAN+rVV10": 6.7, "HSE06+D3(BJ)": 6.89, "rev-vdW-DF2": 7.55, "RPBE+D3(0)": 7.28}, "deepest_minimum_over_half_a_molecule_of_N₂_eV": {"r²SCAN+rVV10": -1.93, "HSE06+D3(BJ)": -2.02, "rev-vdW-DF2": -2.43, "RPBE+D3(0)": -2.25}, "deepest_minimum_over_an_adatom_on_the_perfect_sheet_eV": {"r²SCAN+rVV10": -6.25, "HSE06+D3(BJ)": -6.48, "rev-vdW-DF2": -6.76, "RPBE+D3(0)": -6.63}}, "agreement": {"binding_energy": "The 4 functionals span 0.85 eV (13% of r²SCAN+rVV10's value), and agree on the sign."}, "landing_from_above": {"height_A": 0.01, "nearest_neighbours_A": {"C": [1.41, 1.42]}, "moment_in_the_guest's_paw_sphere_muB": 0.0, "guest_bader_charge_e": -0.97, "largest_move_of_a_sheet_atom_A": 0.33, "cell_moment_muB": 0, "largest_opposed_moments_in_the_atoms'_spheres_muB": {"r²SCAN+rVV10": [0.58, -0.58], "HSE06+D3(BJ)": [0.58, -0.58], "rev-vdW-DF2": [0.52, -0.52], "RPBE+D3(0)": [0.53, -0.53]}}, "held_in_the_widest_channel": {"about": "In r²SCAN+rVV10 on the quicker settings, with the atom held at the height at which that is narrowest, and all else roughly relaxed on a spring. It needn't be a minimum or a saddle.", "over_the_free_atom_eV": -0.63}, "structures": {"about": "Cartesian positions in Å, from r²SCAN+rVV10, of the guest and then of 24 of the sheet's atoms about its way.", "cell": [[14.737, 0.0, 0.0], [-7.368, 12.762, 0.0], [0.0, 0.0, 14.0]], "empty": ["C -1.22 3.55 0.00", "C 0.00 2.92 0.00", "C 2.46 -2.83 0.00", "C 3.69 -3.55 0.00", "C 2.53 -1.46 0.00", "C 2.53 1.46 0.00", "C 3.68 0.71 0.00", "C 1.22 3.55 0.00", "C 2.46 2.83 0.00", "C 4.91 -2.84 0.00", "C 3.68 -0.71 0.00", "C 4.92 -1.42 0.00", "C 4.92 1.42 0.00", "C 3.69 3.55 0.00", "C 4.91 2.84 0.00", "C -3.68 0.71 0.00", "C -2.46 -2.83 0.00", "C -1.22 -3.55 0.00", "C -3.68 -0.71 0.00", "C -2.53 -1.46 0.00", "C -2.53 1.46 0.00", "C -2.46 2.83 0.00", "C 0.00 -2.92 0.00", "C 1.22 -3.55 0.00"], "landing_from_above": ["N 1.66 0.01 0.01", "C -1.26 3.57 0.01", "C -0.06 2.89 0.01", "C 2.40 -2.63 0.01", "C 3.64 -3.42 0.00", "C 2.50 -1.14 0.00", "C 2.50 1.14 0.00", "C 3.84 0.69 -0.01", "C 1.20 3.43 0.00", "C 2.41 2.63 0.00", "C 4.93 -2.82 0.00", "C 3.84 -0.69 -0.01", "C 5.00 -1.42 -0.01", "C 5.00 1.42 -0.01", "C 3.64 3.42 0.00", "C 4.93 2.82 -0.01", "C -3.65 0.72 0.00", "C -2.49 -2.87 0.01", "C -1.26 -3.57 0.01", "C -3.66 -0.72 0.00", "C -2.53 -1.49 0.01", "C -2.52 1.49 0.01", "C -2.49 2.87 0.01", "C -0.07 -2.89 0.01", "C 1.20 -3.43 0.01"]}, "run_times": ["r²SCAN+rVV10 relaxations of the perfect sheet's unit in VASP, at eight lattice constants (2 atoms): 292 s on 8 vCPUs (AMD EPYC).", "r²SCAN+rVV10 relaxation in VASP, with any trials of other spin states, 6 runs (66 to 67 atoms): 2,184 to 17,725 s each on 16 vCPUs (AMD EPYC).", "a search for resting places and paths, by the learned potential PET-MAD-S 1.6 (67 atoms): 126 s on 8 vCPUs (AMD EPYC).", "r²SCAN+rVV10 relaxation of one image across its path, in VASP (67 atoms): 6,184 s on 16 vCPUs (AMD EPYC).", "single points in VASP, with any trials of other spin states, by r²SCAN+rVV10, rev-vdW-DF2, RPBE+D3(0), 2 runs (66 to 67 atoms): 6,444 to 7,351 s each on 16 vCPUs (AMD EPYC).", "single points in VASP, with any trials of other spin states, by r²SCAN+rVV10, HSE06+D3(BJ), 2 runs (66 to 67 atoms): 2,584 to 5,938 s each on 32 vCPUs (AMD EPYC).", "single points in VASP, with any trials of other spin states, by r²SCAN+rVV10, rev-vdW-DF2, RPBE+D3(0), 2 runs (1 to 2 atoms): 185 to 362 s each on 8 vCPUs (AMD EPYC, Intel Xeon).", "single points in VASP, with any trials of other spin states, by r²SCAN+rVV10, HSE06+D3(BJ), 2 runs (1 to 2 atoms): 123 to 265 s each on 8 vCPUs (AMD EPYC, Intel Xeon).", "single points in VASP, with any trials of other spin states, by r²SCAN+rVV10 (1 atoms): 145 s on 8 vCPUs (AMD EPYC).", "r²SCAN+rVV10 relaxation in VASP, with any trials of other spin states (2 atoms): 235 s on 8 vCPUs (AMD EPYC)."]}